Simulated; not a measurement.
{"formula": "Mg3TeO6", "space_group": "R-3", "property": "lattice thermal conductivity", "of": {"temperature_K": 300}, "method": {"name": "the phonons' Boltzmann equation with three-phonon, four-phonon and isotope scattering, and wave-like tunnelling between branches, on forces from r²SCAN", "program": "The DFT code, phono3py 4.13 and FourPhonon 1.3, with our own scripts for the force constants", "known_error": "In our test of r²SCAN near 300 K on 44 crystals that are bonded in three dimensions, it lay typically 13% above single crystals' measured values and 50% above polycrystals', and one in ten was off by a factor of 2."}, "notes": ["The crystal is taken as perfectly ordered, and any mixing of its elements on one kind of site, as in a solid solution, would usually lower the conductivity, and greatly if their masses differ widely.", "The conductivity is a mean over directions, for the perfect lattice as it is at 0 K, whether or not that survives to this temperature.", "The force constants were fitted to the forces in 70 randomly displaced supercells, with Born charges found by perturbation theory with r²SCAN.", "The strongest bonds set the cubic forces' share, which says little of a loosely held atom.", "The carriers' medians are weighted by the heat that each mode carries, and that of the free path needn't be the product of the other two. These medians follow whichever modes still carry the heat, so more scattering can raise them.", "Branches are counted from the lowest at each wavevector.", "The phonons' mesh has 375 wavevectors, and a listed mode's share of the heat is that of all its equivalent wavevectors together. The modes nearest Γ also stand for the longer waves that the mesh misses, so their shares, and those of the lowest frequencies, depend on the mesh.", "Tunnelling between branches is in the conductivity, and is left out of the shares of the heat and of the medians.", "The grains' walls are taken to scatter every phonon. The values by axis within one grain have the bulk crystal's tunnelling.", "An element's sites are numbered in the order in which the structure lists them.", "Wavevectors q are in the reciprocal axes of the conventional cell.", "The values leave out spin–orbit coupling.", "The remaining notes are on the crystal's structure and ground state.", "The gap in r²SCAN is typically 20 to 30% too narrow, by our tests."], "caution": "The crystal's structure or ground state is in some doubt; see the notes after the results.", "values": {"conductivity_W_per_m_K": 8.4, "conductivity_by_axis_W_per_m_K": {"a": 8.4, "b": 8.4, "c": 8.4}, "isotopically_pure_conductivity_W_per_m_K": 8.5, "conductivity_in_100_nm_grains_W_per_m_K": 5.6, "conductivity_by_axis_within_one_100_nm_grain_W_per_m_K": {"a": 5.7, "b": 5.7, "c": 5.4}, "frequency_below_which_heat_is_carried_in_100_nm_grains_cm-1": {"50%": 102, "90%": 254}, "percent_of_heat_by_the_lowest_three_branches_in_100_nm_grains": 71, "lattice_thermal_diffusivity_mm2_per_s": 3.1, "isochoric_heat_capacity_MJ_per_m3_K": 2.73, "heat_carriers": {"median_free_path_nm": 44, "median_speed_km_per_s": 4.1, "median_lifetime_ps": 9.9, "percent_of_heat_capacity_that_carries_half_the_heat": 0.78}, "frequency_below_which_heat_is_carried_cm-1": {"50%": 82, "90%": 176}, "percent_of_heat_by_frequency_cm-1": {"0 to 50": 25, "50 to 100": 37, "100 to 150": 23, "150 to 200": 6, "200 to 250": 2, "250 to 300": 2, "over 300": 4}, "percent_of_heat_by_branch": {"1": 22, "2": 37, "3": 22, "4": 4, "5": 4, "6": 2, "7 to 60": 10}, "modes_that_carry_the_most_heat": [{"branch": 2, "at": "q = (1/5, 0, 0)", "equivalent_wavevectors": 6, "frequency_cm-1": 43, "speed_km_per_s": 4.8, "lifetime_ps": 48, "percent_of_heat": 8.4}, {"branch": 3, "at": "q = (1/5, 0, 0)", "equivalent_wavevectors": 6, "frequency_cm-1": 66, "speed_km_per_s": 7.1, "lifetime_ps": 13, "percent_of_heat": 4.8}, {"branch": 3, "at": "q = (0, 1/5, 1/5)", "equivalent_wavevectors": 6, "frequency_cm-1": 82, "speed_km_per_s": 7.2, "lifetime_ps": 13, "percent_of_heat": 4.1}, {"branch": 1, "at": "q = (0, 0, 1/5)", "equivalent_wavevectors": 2, "frequency_cm-1": 28, "speed_km_per_s": 4.4, "lifetime_ps": 82, "percent_of_heat": 2.9}, {"branch": 2, "at": "q = (0, 0, 1/5)", "equivalent_wavevectors": 2, "frequency_cm-1": 28, "speed_km_per_s": 4.4, "lifetime_ps": 82, "percent_of_heat": 2.9}, {"branch": 1, "at": "q = (1/5, 0, 1/5)", "equivalent_wavevectors": 6, "frequency_cm-1": 44, "speed_km_per_s": 4.1, "lifetime_ps": 26, "percent_of_heat": 2.7}, {"branch": 3, "at": "q = (1/5, 0, 1/5)", "equivalent_wavevectors": 6, "frequency_cm-1": 80, "speed_km_per_s": 7.0, "lifetime_ps": 8.6, "percent_of_heat": 2.6}, {"branch": 2, "at": "q = (1/5, 0, 1/5)", "equivalent_wavevectors": 6, "frequency_cm-1": 48, "speed_km_per_s": 4.8, "lifetime_ps": 16, "percent_of_heat": 2.2}], "heat_capacity_weighted_anharmonic_linewidth_percent_of_frequency": 1.6, "cubic_forces_at_classical_thermal_displacements_percent_of_harmonic": 13, "four_phonon_percent_of_heat_carrying_phonons_scattering": 5, "tunnelling_percent_of_conductivity": 7}, "structure": {"cell": {"a": 8.6, "c": 10.323}, "sites": [["Mg", "18f", 0.0404, 0.2654, 0.2111], ["Te", "3a", 0, 0, 0], ["Te", "3b", 0, 0, 0.5], ["O", "18f", 0.025, 0.1857, 0.8844], ["O", "18f", 0.0291, 0.2017, 0.4006]], "relaxed_in": "r²SCAN", "starting_structure": "a calculated one from the Materials Project"}, "ground_state": {"method": "r²SCAN", "program": "dft", "energy_above_hull_meV_per_atom": 0, "magnetic_order": "none"}, "notes_on_the_results": {"notes": ["The conductivity would be 5% higher without four-phonon scattering, and unchanged in the relaxation-time approximation.", "Our own correction for the longest sound waves, which phono3py's mesh samples poorly, gives 14% of the conductivity.", "Tunnelling isn't calculated again for the mean values without four-phonon scattering, with one isotope of each element and in grains, but is held at 0.61 W/(m K).", "By the fitted force constants, the lowest optical mode at Γ is 152 cm⁻¹, moving the atoms mostly perpendicular to c, with 64% of its kinetic energy on Te (37% on Te1 and 27% on Te2), 20% on O (11% on O2) and 16% on Mg; and the lowest mode of the waves that double the cell, at q = (1/2, 0, 1/2), is 103 cm⁻¹, with 49% of its kinetic energy on Te (49% on Te2), 27% on O (22% on O2) and 24% on Mg.", "A separate calculation of its harmonic spectrum, by frozen waves, found no imaginary mode at its own wavevectors.", "The remaining notes are on the crystal's structure and ground state.", "Learned potentials relaxed some other structures of this formula and put them higher, and DFT didn't calculate them, so one may still be lower."]}, "run_times": {"this_property": ["Drawing of randomly displaced supercells: 3 s on 4 vCPUs (AMD EPYC).", "r²SCAN single point, 68 runs: from 7 s (80 atoms, 4 k-points) to 28 s (100 atoms, 4 k-points) on 16 vCPUs, summing to 13 min.", "r²SCAN single point, 6 runs (60 atoms, 4 k-points): 11 to 15 s each on 4 vCPUs (AMD EPYC), summing to 79 s.", "r²SCAN DFPT permittivity and Born charges with their ground state (20 atoms, 54 k-points, further k-points of its own for the field's response): 11 s on 16 vCPUs (AMD EPYC).", "phono3py and FourPhonon, phonon Boltzmann transport with three-phonon scattering and randomly sampled four-phonon processes, after a fit of force constants to given forces (20 atoms, 375 three-phonon q-points): 5.9 min on 16 vCPUs (AMD EPYC).", "Together these used 5.2 vCPU-hours."]}}